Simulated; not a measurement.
{"formula": "MgAu5Ga", "space_group": "P4/mmm", "property": "surface energy and work function", "of": {"face": "(1 1 2)", "termination": "2 Au, with MgAuGa at 0.14 Å beneath it as cut"}, "method": {"name": "r²SCAN on a slab", "program": "dft", "known_error": "In our r²SCAN tests, work functions were 0.2 eV too low on average and up to 0.7 (37 faces of 16 crystals), and five elements' mean surface energies within 21% of measurement; compounds' are untested."}, "notes": ["The surface stress is rough: in our test on one face of a metal, it went from 0.8 to 1.9 N/m with the mesh and the thickness.", "The cut breaks 18.1 Au–Au (2.89 to 3.06 Å), 10.9 Mg–Au (2.89 to 2.99 Å) and 7.3 Au–Ga (2.61 Å) bonds per nm², for the two new faces together.", "The slab is bare and stoichiometric. A learned potential (PET-OMat) chose its cut and starting positions, from which r²SCAN relaxed it. A reconstruction may have been missed, and no other thickness was tried.", "The values leave out spin–orbit coupling."], "values": {"surface_energy_J_per_m2": 0.8, "work_function_eV": 4.79, "tensile_surface_stress_averaged_over_directions_N_per_m": 2.3, "outer_atoms_move_out_from_slab_middle_A": {"Au": -0.02}}, "structure": {"cell": {"a": 4.231, "c": 7.003}, "sites": [["Mg", "1a", 0, 0, 0], ["Au", "1c", 0.5, 0.5, 0], ["Au", "4i", 0, 0.5, 0.2812], ["Ga", "1d", 0.5, 0.5, 0.5]], "relaxed_in": "r²SCAN", "starting_structure": "a calculated one from the Alexandria database", "slab": {"atoms": 35, "thickness_A": 11.4, "surface_cell": {"a": 5.98, "b": 9.21, "gamma": 90.0}}}, "ground_state": {"method": "r²SCAN", "program": "dft", "energy_above_hull_meV_per_atom": 21, "magnetic_order": "none"}, "run_times": {"this_property": ["The learned potential PET-OMat, first guess at the structure, which DFT may not use (7 atoms): 8 s on 4 vCPUs (Intel Xeon).", "The learned potential PET-OMat, screening and relaxations of candidate slabs, 3 runs (at most 112 atoms): from 33 s (1 face) to 4.5 min (13 faces) on 16 vCPUs, summing to 6.5 min.", "r²SCAN relaxation in a fixed cell (35 atoms, 28 k-points, cell with vacuum, 5 steps): 5 s on one H100 GPU.", "r²SCAN relaxation in a fixed cell, 4 runs (cell with vacuum): from 12 s (14 atoms, 81 k-points, 4 steps) to 79 s (56 atoms, 27 k-points, 5 steps) on 16 vCPUs, summing to 2.9 min.", "r²SCAN single point, 6 runs: from 28 s (7 atoms, 1,690 k-points) to 8.3 min (35 atoms, 60 k-points, cell with vacuum) on 4 vCPUs (Intel Xeon), summing to 14 min.", "r²SCAN single point, 4 runs: from 15 s (14 atoms, 832 k-points) to 88 s (56 atoms, 52 k-points, cell with vacuum) on 16 vCPUs (AMD EPYC), summing to 3.3 min.", "Together these used 4.3 vCPU-hours and 5 s of an H100.", "These runs were for 5 cuts of its faces together."]}}